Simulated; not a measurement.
{"formula": "VO2", "space_group": "C2/m", "property": "electric field gradients and quadrupole couplings", "method": {"name": "r²SCAN+U (U = 1 eV on V)", "program": "dft", "known_error": "In our tests on 74 crystals, none a known magnet or with a U, 83 quadrupole couplings lay typically 10% from the measured ones, but small ones can be far off, and in four salts with nearly degenerate d orbitals Fe's Mössbauer splittings were mostly 1.6 to 3 times too large."}, "notes": ["The gradients are for atoms at rest. Vzz is the tensor's principal value of largest size. A coupling is the size of eQVzz/h, for the isotope's tabulated quadrupole moment Q (Stone, IAEA, INDC(NDS)-0833, 2021). A site's number counts its element's sites in the structure's order.", "The gradients are those of the magnetic state, whose order, uneven filling of the orbitals or slight distortion can give a site a gradient or an asymmetry that the structure's symmetry forbids. Where it makes a site's atoms differ, the largest is given. An NQR line leaves out the hyperfine field of that order, which would split it.", "The remaining notes are on the crystal's structure and ground state.", "A real form can lie above another if it is made at high pressure or temperature. DFT can also misrank two forms, as r²SCAN puts rutile above anatase, and hcp Co above bcc.", "r²SCAN+U can choose the wrong magnetic order, or give one to a crystal that really has none.", "A U can give moments to a compound with one d electron that really has none, as it does the metal SrVO₃, and VO₂, whose ions really pair."], "caution": "Some of these results are doubtful; see the notes after them.", "values": {"sites": {"V1": {"Vzz_1e21_V_per_m2": 3.82, "asymmetry": 0.31, "Vzz_axis": "along b", "isotope": "51V", "quadrupole_coupling_size_MHz": 4.8, "highest_NQR_line_MHz": 1.02}, "V2": {"Vzz_1e21_V_per_m2": 5.97, "asymmetry": 0.31, "Vzz_axis": "towards a neighbouring O", "isotope": "51V", "quadrupole_coupling_size_MHz": 7.51, "highest_NQR_line_MHz": 1.59}, "O1": {"Vzz_1e21_V_per_m2": 1.46, "asymmetry": 0.8, "isotope": "17O", "quadrupole_coupling_size_MHz": 0.907, "highest_NQR_line_MHz": 0.248}, "O2": {"Vzz_1e21_V_per_m2": -1.39, "asymmetry": 0.64, "isotope": "17O", "quadrupole_coupling_size_MHz": 0.862, "highest_NQR_line_MHz": 0.242}, "O3": {"Vzz_1e21_V_per_m2": 3.54, "asymmetry": 0.57, "isotope": "17O", "quadrupole_coupling_size_MHz": 2.19, "highest_NQR_line_MHz": 0.622}, "O4": {"Vzz_1e21_V_per_m2": -3.07, "asymmetry": 0.63, "isotope": "17O", "quadrupole_coupling_size_MHz": 1.9, "highest_NQR_line_MHz": 0.535}}}, "structure": {"cell": {"a": 12.033, "b": 3.653, "c": 6.479, "beta": 106.49}, "sites": [["V", "4i", 0.1015, 0, 0.1849], ["V", "4i", 0.1923, 0, 0.767], ["O", "4i", 0.0607, 0, 0.8727], ["O", "4i", 0.1335, 0, 0.5068], ["O", "4i", 0.2695, 0, 0.1585], ["O", "4i", 0.3621, 0, 0.7889]], "relaxed_in": "r²SCAN+U (U = 1 eV on V)", "starting_structure": "a measured one from the Crystallography Open Database"}, "ground_state": {"method": "r²SCAN+U", "program": "dft", "energy_above_hull_meV_per_atom": 8, "magnetic_order": "ferromagnetic"}, "notes_on_the_results": {"notes": ["By Löwdin's projections, V1's d orbitals hold 3.19 electrons, and dxy + dx²−y² − (dxz + dyz)/2 − dz² is +0.44, with z along the axis of Vzz; V2's d orbitals hold 3.21 electrons, and dxy + dx²−y² − (dxz + dyz)/2 − dz² is +0.25, with z along the axis of Vzz. These counts move charge from anions to cations, so they compare only between sites with like neighbours, and to about 0.03 electron. A positive imbalance makes Vzz more positive, but uneven p orbitals, which aren't counted, often outweigh it.", "At O1, O2, O3 and O4, a coarser mesh of k-points may change the gradient by up to a quarter, or by 0.04 × 10²¹ V/m² where it is small.", "The remaining notes are on the crystal's structure and ground state.", "The crystal lies 8 meV per atom above another structure of this formula, one from our own calculations in space group P2_1/c.", "The electrons with a U may settle in several states, and this is the lowest that a search found in this cell.", "The crystal comes out as a metal with its U, which suits insulators: a U favours moments, and an order of charges or orbitals that would open a gap can be missed."]}, "run_times": {"this_property": ["r²SCAN+U single point with electric field gradients, 2 runs (12 atoms, spin-polarised): 31 s (756 k-points) and 68 s (1,470 k-points) on 16 vCPUs (AMD EPYC).", "r²SCAN+U single point (12 atoms, 768 k-points, spin-polarised): 28 s on 16 vCPUs (AMD EPYC).", "Together these used 34 vCPU-minutes."]}}